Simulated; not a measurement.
{"formula": "Sr4InAl3", "space_group": "Pmm2", "property": "relaxed structure and formation energy", "method": {"name": "r²SCAN", "program": "dft", "known_error": "On alloys and other crystals with few anions or none in our tests, it missed measured formation enthalpies by 0.05 eV per atom and volumes by 1.5% on average. Its competing phases and elements may have used any of our builds. Put on one zero, their energies agreed within 0.13 meV per atom in nine of ten, but about one magnetic run in fifty ended in another state."}, "notes": ["A learned potential took the relaxation's first steps, and DFT finished it. No distortion of lower symmetry was looked for, except any that an order of spins or orbitals brings, so the crystal may be unstable against one.", "The hull is built from a list of measured and predicted phases of these elements, in the same method. Most of those were relaxed by a learned potential and then loosely by DFT, which in a few left the potential's cell as it was.", "The states at the Fermi level are averaged over about 0.1 eV.", "A label such as Sr1 counts that element's sites, in the structure's order.", "The formation energy is relative to fcc Sr (ferromagnetic in r²SCAN, unlike the real metal; the moments lower that metal by about 8 meV per Sr atom), tetragonal In and fcc Al.", "Our list of phases has no other structure of this formula, so none was compared."], "structure": {"cell": {"a": 4.912, "b": 4.612, "c": 12.201}, "sites": [["Sr", "1a", 0, 0, 0], ["Sr", "1b", 0, 0.5, 0.2821], ["Sr", "1c", 0.5, 0, 0.4957], ["Sr", "1d", 0.5, 0.5, 0.7837], ["In", "1a", 0, 0, 0.7042], ["Al", "1b", 0, 0.5, 0.5767], ["Al", "1c", 0.5, 0, 0.1956], ["Al", "1d", 0.5, 0.5, 0.0855]], "relaxed_in": "r²SCAN", "before_relaxation": {"source": "a calculated one from the Alexandria database", "space_group": "Pmm2", "cell": {"a": 4.564, "b": 4.697, "c": 12.611}, "sites": [["Sr", "1a", 0, 0, 0], ["Sr", "1b", 0, 0.5, 0.2893], ["Sr", "1c", 0.5, 0, 0.4938], ["Sr", "1d", 0.5, 0.5, 0.7918], ["In", "1a", 0, 0, 0.7074], ["Al", "1b", 0, 0.5, 0.5781], ["Al", "1c", 0.5, 0, 0.2025], ["Al", "1d", 0.5, 0.5, 0.0856]]}}, "values": {"formation_energy_eV_per_atom": -0.292, "energy_above_hull_meV_per_atom": 60, "cohesive_energy_eV_per_atom": 2.84, "band_gap_eV": 0.0, "states_at_fermi_level_per_eV_per_atom": 0.75, "unenhanced_sommerfeld_coefficient_mJ_per_K2_per_mol_of_atoms": 1.76, "density_g_per_cm3": 3.28, "volume_Å3_per_atom": 34.55, "magnetic_order": "none", "dimensions_of_bonding": 3, "is_polar": true, "nearest_neighbours_Å": {"Al–Al": 2.67, "In–Al": 2.78, "Sr–Al": 3.42, "Sr–In": 3.51}, "neighbours": {"Sr1": "6 Al (2 at 3.42 and 4 at 3.53 Å), 1 In at 3.61 Å and 6 Sr (2 at 4.14 and 4 at 4.28 Å)", "Sr2": "7 Al (2 at 3.43, 4 at 3.53 and 1 at 3.59 Å) and 6 Sr (2 at 4.14 and 4 at 4.26 Å)", "Sr3": "5 Al (4 at 3.51 and 1 at 3.66 Å), 2 In at 3.54 Å and 6 Sr (2 at 4.20 and 4 at 4.26 Å)", "Sr4": "4 In at 3.51 Å, 3 Al (2 at 3.52 and 1 at 3.68 Å) and 6 Sr (2 at 4.20 and 4 at 4.28 Å)", "In": "2 Al at 2.78 Å (112° apart) and 7 Sr (4 at 3.51, 2 at 3.54 and 1 at 3.61 Å)", "Al1": "2 In at 2.78 Å (112° apart) and 7 Sr (4 at 3.51, 2 at 3.52 and 1 at 3.59 Å)", "Al2 and Al3": "2 Al at 2.67 Å (120° apart) and 7 Sr at 3.42 to 3.68 Å"}, "lowest_mixture_of_other_formulas": [{"formula": "Sr5InAl5", "space_group": "P-6m2", "share_of_atoms": 0.825, "formation_energy_eV_per_atom": -0.343, "structure_is_from": "OQMD"}, {"formula": "Sr28In11", "space_group": "Imm2", "share_of_atoms": 0.17, "formation_energy_eV_per_atom": -0.388, "structure_is_from": "the Materials Project"}, {"formula": "Sr3In2", "space_group": "C2/c", "share_of_atoms": 0.005, "formation_energy_eV_per_atom": -0.484, "structure_is_by_analogy": true}], "energy_above_that_mixture_meV_per_atom": 60}, "notes_on_the_results": {"notes": ["No moments survive from a start with parallel spins."]}, "run_times": {"relaxation_and_ground_state": ["The learned potential PET-MAD, first guess at the structure, which DFT may not use (8 atoms): 17 s on 4 vCPUs (AMD EPYC).", "r²SCAN single point, 4 runs (8 atoms): from 12 s (120 k-points, light settings) to 52 s (32 k-points, spin-polarised) on 4 vCPUs (AMD EPYC), summing to 1.9 min.", "r²SCAN relaxation (8 atoms, 128 k-points, 6 steps): 14 s on 16 vCPUs (AMD EPYC).", "r²SCAN single point with band energies (8 atoms, 168 k-points, bands at 158 k-points): 14 s on 16 vCPUs (AMD EPYC).", "Together these used 16 vCPU-minutes."]}}